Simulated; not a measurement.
{"formula": "NiCu12Au3", "space_group": "P4/mmm", "property": "electric field gradients and quadrupole couplings", "method": {"name": "r²SCAN", "program": "dft", "known_error": "In our tests on 74 crystals, 83 quadrupole couplings of various elements lay typically 10% from the measured ones, and within 25% four times in five, though small ones can be far off."}, "notes": ["Spin–orbit coupling is left out, which can move the gradients at and beside Au. In our tests it moved some heavy elements' by next to nothing, and Bi's in Bi₂Se₃ by over half."], "caution": "Some of these results are doubtful; see the notes after them.", "values": {"sites": null}, "structure": {"cell": {"a": 3.705, "c": 14.623}, "sites": [["Ni", "1a", 0, 0, 0], ["Cu", "1c", 0.5, 0.5, 0], ["Cu", "1d", 0.5, 0.5, 0.5], ["Cu", "2h", 0.5, 0.5, 0.2416], ["Cu", "4i", 0, 0.5, 0.1133], ["Cu", "4i", 0, 0.5, 0.3711], ["Au", "1b", 0, 0, 0.5], ["Au", "2g", 0, 0, 0.2424]], "relaxed_in": "r²SCAN", "starting_structure": "a calculated one from the Alexandria database"}, "ground_state": {"method": "r²SCAN", "program": "dft", "energy_above_hull_meV_per_atom": 6, "magnetic_order": "none"}, "notes_on_the_results": {"notes": ["The gradients are for atoms at rest. Vzz is the tensor's principal value of largest size, in 10²¹ V/m², and η its asymmetry. C_Q is the size of eQVzz/h, for ¹⁹⁷Au, which has spin 3/2 and Q = +547 mb (Stone, IAEA, INDC(NDS)-0833, 2021). A site's number counts its element's sites in the structure's order. None is given as a value, since a gradient at Au didn't settle.", "The gradient at Au1 didn't settle, since its Vzz of about −0.68 changes by 0.24 on a coarser mesh of k-points.", "At Au2, Vzz = −1.07 along c and η = 0, so ¹⁹⁷Au has C_Q = 14.2 MHz and its NQR line at 7.11 MHz. A coarser mesh of k-points changes it by 19%.", "By Löwdin's projections, Au2's d orbitals hold 9.73 electrons, and dxy + dx²−y² − (dxz + dyz)/2 − dz² is 0.00, with z along the axis of Vzz. These counts move charge from anions to cations, so they compare only between sites with like neighbours, and to about 0.03 electron. A positive imbalance makes Vzz more positive, but uneven p orbitals, which aren't counted, often outweigh it.", "Vzz at other sites: Ni −0.85, Cu1 +1.43, Cu2 +1.78, Cu3 +1.74, Cu4 +1.28, Cu5 +1.70.", "At another element's site that isn't called unsure, a coarser mesh of k-points may change the gradient by up to a quarter, or by 0.04 × 10²¹ V/m² where it is small."]}, "run_times": {"this_property": ["r²SCAN single point with electric field gradients (16 atoms, 864 k-points, 800 eV cutoff): 99 s on 16 vCPUs (Intel Xeon).", "r²SCAN single point with electric field gradients (16 atoms, 484 k-points, 800 eV cutoff): 2.8 min on 4 vCPUs (Intel Xeon).", "r²SCAN single point (16 atoms, 1,014 k-points): 57 s on 16 vCPUs (Intel Xeon).", "Together these used 53 vCPU-minutes."]}}